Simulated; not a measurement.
{"formula": "Ba2Lu2O5", "space_group": "Ima2", "property": "surface energy and band edges", "of": {"face": "(1 0 0)", "terminations": ["O, with Lu at 0.19 Å beneath it as cut", "Ba, with O at 0.50 Å beneath it as cut"]}, "method": {"name": "r²SCAN on a slab", "program": "dft"}, "notes": ["The cut breaks 20.7 Ba–O (2.79 to 2.88 Å) and 5.2 Lu–O (2.31 Å) bonds per nm², for the two new faces together.", "The slab's two sides differ, so its energy and stress are their means, and any pair of numbers is in the order of the terminations.", "The slab is bare and stoichiometric. A learned potential (PET-OMat) chose its cut.", "The remaining notes are on the crystal's structure and ground state.", "The gap in r²SCAN is typically 20 to 30% too narrow, by our tests."], "caution": "Some of these results are doubtful; see the notes after them.", "values": {"mean_surface_energy_J_per_m2": null, "ionisation_energy_eV": null, "electron_affinity_eV": null}, "structure": {"cell": {"a": 16.55, "b": 6.312, "c": 6.132}, "sites": [["Ba", "8c", 0.1071, 0.0222, 0], ["Lu", "4a", 0, 0, 0.4933], ["Lu", "4b", 0.25, 0.5691, 0.0316], ["O", "4b", 0.25, 0.6412, 0.3651], ["O", "8c", 0.0113, 0.7456, 0.2461], ["O", "8c", 0.1373, 0.0642, 0.4721]], "relaxed_in": "r²SCAN", "starting_structure": "a calculated one from the Open Quantum Materials Database", "slab": {"atoms": 54, "thickness_A": 24.8, "surface_cell": {"a": 6.13, "b": 6.31, "gamma": 90.0}}}, "ground_state": {"method": "r²SCAN", "program": "dft", "energy_above_hull_meV_per_atom": 36, "magnetic_order": "none"}, "notes_on_the_results": {"notes": ["As cut, the slab has an electric field inside, from a polar cut or from charge that passes between its sides, and it wasn't relaxed. Another termination of this face needn't have one. Such a field tilts a slab's levels, and makes its energy depend on its thickness. So its figures are unreliable, and none is given as a value.", "The remaining notes are on the crystal's structure and ground state.", "Another structure of this formula, one built by analogy in space group Pbam, lies 6 meV per atom below the crystal."], "on_the_method": {"known_error": "None applies, since it gives no value."}}, "run_times": {"this_property": ["The learned potential PET-OMat, first guess at the structure, which DFT may not use (18 atoms): 13 s on 4 vCPUs (AMD EPYC).", "The learned potential PET-OMat, screening and relaxations of candidate slabs, 5 runs (at most 128 atoms): from 1.7 min (1 face) to 4.7 min (12 faces) on 16 vCPUs, summing to 15 min.", "r²SCAN single point, 22 runs: from 21 s (36 atoms, 30 k-points) to 21 min (90 atoms, 42 k-points, cell with vacuum) on 16 vCPUs, summing to 81 min.", "r²SCAN single point, 3 runs (18 atoms): from 24 s (54 k-points) to 38 s (48 k-points) on 4 vCPUs (AMD EPYC), summing to 96 s.", "r²SCAN single point, 2 runs: 46 s (18 atoms, 63 k-points) and 67 s (36 atoms, 30 k-points) on 4 vCPUs (Intel Xeon 6975P-C).", "r²SCAN single point (18 atoms, 735 k-points): 5 s on one H100 GPU.", "r²SCAN relaxation in a fixed cell, 2 runs (4 k-points, cell with vacuum, 6 steps): 76 s (72 atoms) and 1.9 min (108 atoms) on 16 vCPUs (AMD EPYC).", "r²SCAN single point with band energies (108 atoms, 6 k-points, bands at 14 k-points, cell with vacuum): 3.7 min on 16 vCPUs (AMD EPYC).", "r²SCAN single point with band energies, 2 runs (18 atoms, 32 k-points, bands at 1 k-point): 14 to 19 s each on 4 vCPUs.", "HSE06 single point, 2 runs: 28 s (18 atoms, 32 k-points) and 2.1 min (72 atoms, 2 k-points, cell with vacuum) on 16 vCPUs (AMD EPYC).", "Together these used 28 vCPU-hours and 5 s of an H100.", "These runs were for 8 cuts of its faces together."]}}